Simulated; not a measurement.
{"formula": "KHg2FeCl8", "space_group": "P-1", "property": "band gap", "method": {"name": "HSE06, without phonons or spin–orbit coupling, but for the values that name the coupling", "program": "dft", "known_error": "In our tests on 44 magnetic insulators of 3d metals, HSE06 missed the measured gap, mostly an edge of absorption, by 0.7 eV on average, and was usually too wide."}, "notes": ["Whether the gap is direct is judged in the zone of the magnetic cell, which is twice as large as the crystal's primitive cell and folds its bands.", "Excitations within a partly filled d shell can absorb light far below this gap.", "That is with the moments along c, and is only an estimate, since a magnet's band edges may be other states in the two methods.", "The remaining notes are on the crystal's structure and ground state.", "r²SCAN+U+rVV10 can choose the wrong magnetic order, or give one to a crystal that really has none."], "caution": "The crystal's structure or ground state is in some doubt; see the notes after the results.", "structure": {"cell": {"a": 6.304, "b": 6.494, "c": 8.553, "alpha": 114.18, "beta": 90.7, "gamma": 98.99}, "sites": [["K", "1a", 0, 0, 0], ["Hg", "2i", 0.497, 0.2422, 0.7775], ["Fe", "1b", 0, 0, 0.5], ["Cl", "2i", 0.0732, 0.7125, 0.2237], ["Cl", "2i", 0.1615, 0.8202, 0.6424], ["Cl", "2i", 0.3458, 0.2372, 0.5103], ["Cl", "2i", 0.4788, 0.2744, 0.0703]], "relaxed_in": "r²SCAN+U+rVV10 (U = 2.5 eV on Fe)", "starting_structure": "a calculated one from the Alexandria database"}, "values": {"band_gap_eV": 2.85, "gap_type": "indirect, but nearly direct", "least_direct_gap_eV": 2.87, "band_gap_with_spin_orbit_eV": 2.82, "sizes_of_the_largest_moments_within_atomic_spheres_μB": {"Fe": 4.09, "Cl": 0.12}}, "ground_state": {"method": "r²SCAN+U+rVV10", "program": "dft", "energy_above_hull_meV_per_atom": 48, "band_gap_eV": 2.13, "band_gap_with_spin_orbit_eV": 2.1, "magnetic_order": "antiferromagnetic"}, "notes_on_the_results": {"notes": ["The gap with spin–orbit coupling is HSE06's, less the 0.03 eV that the coupling takes from the gap in r²SCAN+U+rVV10 on this structure.", "The remaining notes are on the crystal's structure and ground state.", "The crystal's relaxation moved far from the starting structure."]}, "run_times": {"this_property": ["HSE06 single point with band energies (24 atoms, 16 k-points, bands at 5 k-points, spin-polarised): 85 s on 32 vCPUs (Intel Xeon)."]}}